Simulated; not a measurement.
{"formula": "Zr4CoC2", "space_group": "Cmcm", "property": "orbital make-up of the electronic states", "method": {"name": "r²SCAN, with Löwdin's projections of the states", "program": "our DFT code", "known_error": "In our tests on 61 crystals, our DFT code and VASP agreed within 0.05 eV on a centre and 1 point on a share nine times in ten, but another choice of orbitals often changes a share by 10 to 60% of itself, and typically moves a centre by 0.1 eV, or by 0.3 for an early metal's d and 0.7 for a metal's p."}, "notes": ["Our DFT code projects the states on free atoms' orbitals, made orthogonal by Löwdin's method, and our own script averages over energy, so counts and shares are approximate.", "A shell's centre is the mean energy of the middle 80% of its filled states, over all its element's atoms, and its marks are the means around their 10% and 90% points. Its count includes its share of the bonds, so a formally empty shell has one too.", "Energies are from the Fermi level, and states are counted down to −12 eV, or −17 for Zr 4d and C 2p. A shell may have gaps between its marks, so its centre is a mean and needn't be a level. Weight in a distant band can pull a mark far out, and the centre too.", "Densities of states are of both spins, and are converged to about 5%, except beside narrow peaks and in dips. Those at the Fermi level are averaged over about 0.1 eV, so beside a steep edge they take in its tail.", "The rest of the states lies in shells that aren't named, such as most elements' outer s, or in no orbital, as between the atoms. Most metals' empty p shells aren't projected on, so their neighbours' counts and shares take in part of that weight.", "The remaining notes are on the crystal's structure and ground state.", "r²SCAN puts the magnetic metals Cr, Fe and Co too low in energy beside many of their compounds, so one that has been made can seem unstable, most of all where that element is among its competing phases."], "caution": "The crystal's structure or ground state is in some doubt; see the notes after the results.", "structure": {"cell": {"a": 3.33, "b": 11.128, "c": 11.88}, "sites": [["Zr", "4a", 0, 0, 0], ["Zr", "4c", 0, 0.4398, 0.25], ["Zr", "8f", 0, 0.27, 0.6111], ["Co", "4c", 0, 0.1118, 0.25], ["C", "8f", 0, 0.3648, 0.0602]], "relaxed_in": "r²SCAN", "starting_structure": "a calculated one from the Alexandria database"}, "values": {"filled_shells": {"Zr 4d": {"electrons_per_atom": 2.9, "centre_eV": -2.19, "lower_mark_eV": null, "upper_mark_eV": -0.4}, "Co 3d": {"electrons_per_atom": 7.8, "centre_eV": -1.88, "lower_mark_eV": -2.8, "upper_mark_eV": -0.9}, "C 2p": {"electrons_per_atom": 3.3, "centre_eV": -2.77, "lower_mark_eV": -4.2, "upper_mark_eV": -1.4}}, "states_at_the_fermi_level_per_eV_per_atom": 0.41, "mean_states_per_eV_per_atom_in_ranges_from_the_fermi_level": {"−1.5 to 0 eV": 0.72, "−0.3 to 0 eV": 0.51, "0 to 0.3 eV": 0.43, "0 to 1.5 eV": 0.52}, "shares_at_the_fermi_level_percent": {"Zr 4d": 64, "Co 3d": 15, "C 2p": 6, "the rest": 14}, "states_at_the_fermi_level_per_eV_per_atom_of_its_element": {"Zr 4d": 0.46, "Co 3d": 0.44, "C 2p": 0.09}}, "ground_state": {"method": "r²SCAN", "program": "our DFT code", "energy_above_hull_meV_per_atom": 81, "magnetic_order": "antiferromagnetic"}, "notes_on_the_results": {"notes": ["Part of Zr 4d lies far down, among the s bands, which pull its lower mark down to −6.0 eV, so that isn't given as a value.", "Within 1.5 eV of the Fermi level the density of states, per eV and atom and averaged over about 0.1 eV, is highest (1.07) at the lower end of that range. Within 1.5 eV of the Fermi level it is lowest (0.41) at the Fermi level.", "The remaining notes are on the crystal's structure and ground state.", "DFT often gives a metal weak moments that the real one lacks, so this one's may not be real."]}, "run_times": {"this_property": ["Our DFT code, r²SCAN single point with density of states (28 atoms, 132 k-points, 720-point k-mesh for the density of states, spin-polarised): 6.9 min on 16 vCPUs (AMD EPYC)."]}}